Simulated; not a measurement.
{"formula": "C13H18N4O3", "space_group": "C2/c", "property": "relaxed structure and formation energy", "method": {"name": "r²SCAN+rVV10", "program": "dft", "known_error": "On molecular and organic crystals with hydrogen in our tests, none with a Hubbard U, it put 14 formation energies 0.1 eV per atom below their measured enthalpies, and made volumes 5% too small, on average. Its competing phases and elements may have used any of our builds. Put on one zero, their energies agreed within 0.13 meV per atom in nine of ten, but about one magnetic run in fifty ended in another state."}, "notes": ["The hull is built from a list of measured and predicted phases of these elements, in the same method. Most of those were relaxed by a learned potential and then loosely by DFT, which in a few left the potential's cell as it was.", "The formation energy leaves out zero-point energy, which matters with so much hydrogen, and in our tests those of compounds rich in N–H bonds lay 0.06 to 0.19 eV per atom below their measured enthalpies.", "The cohesive energy is relative to free atoms, and not to free molecules.", "An organic compound can lie far above the hull and still keep, since its bonds change only over high barriers.", "The groups are judged by their atoms' distances, and leave out bonds to metals.", "A label such as C1 counts that element's sites, in the structure's order.", "The formation energy is relative to graphite, H₂ molecules, O₂ molecules and N₂ molecules.", "Our list of phases has no other structure of this formula, so none was compared.", "In a crystal of molecules, the gap in r²SCAN+rVV10 was typically 35 to 45% narrower than by G₀W₀ in our tests."], "structure": {"cell": {"a": 16.218, "b": 6.914, "c": 11.76, "beta": 93.75}, "sites": [["C", "4e", 0, 0.0869, 0.25], ["C", "8f", 0.0859, 0.0686, 0.4298], ["C", "8f", 0.1589, 0.4166, 0.6306], ["C", "8f", 0.1761, 0.079, 0.4061], ["C", "8f", 0.2022, 0.1647, 0.3073], ["C", "8f", 0.2143, 0.333, 0.7113], ["C", "8f", 0.2363, 0.0012, 0.9813], ["H", "8f", 0.0372, 0.1658, 0.8329], ["H", "8f", 0.0413, 0.466, 0.3361], ["H", "8f", 0.0618, 0.2126, 0.4468], ["H", "8f", 0.079, 0.0179, 1.0063], ["H", "8f", 0.1018, 0.4407, 0.9311], ["H", "8f", 0.0929, 0.4175, 0.6416], ["H", "8f", 0.1571, 0.2288, 0.2462], ["H", "8f", 0.1914, 0.2688, 0.787], ["H", "8f", 0.2187, 0.0703, 0.0592], ["O", "4e", 0, 0.2683, 0.25], ["O", "8f", 0.0559, 0.4122, 0.874], ["N", "8f", 0.0356, 0.0177, 0.8371], ["N", "8f", 0.183, 0.5, 0.0358]], "relaxed_in": "r²SCAN+rVV10", "before_relaxation": {"source": "a measured one from the Crystallography Open Database", "space_group": "C2/c", "cell": {"a": 16.578, "b": 7.108, "c": 12.175, "beta": 95.48}, "sites": [["C", "4e", 0, 0.0882, 0.25], ["C", "8f", 0.088, 0.0696, 0.424], ["C", "8f", 0.163, 0.4222, 0.626], ["C", "8f", 0.1764, 0.0761, 0.4038], ["C", "8f", 0.2024, 0.1599, 0.3108], ["C", "8f", 0.2168, 0.3393, 0.7044], ["C", "8f", 0.2351, 0.0029, 0.9774], ["H", "8f", 0.0367, 0.135, 0.8282], ["H", "8f", 0.0441, 0.487, 0.3369], ["H", "8f", 0.0693, 0.1966, 0.4362], ["H", "8f", 0.0823, 0.0022, 0.9906], ["H", "8f", 0.0985, 0.429, 0.9241], ["H", "8f", 0.1082, 0.4211, 0.6367], ["H", "8f", 0.1652, 0.2155, 0.2587], ["H", "8f", 0.1986, 0.2836, 0.7666], ["H", "8f", 0.2185, 0.0594, 0.0404], ["O", "4e", 0, 0.2632, 0.25], ["O", "8f", 0.0569, 0.4076, 0.87], ["N", "8f", 0.0371, 0.0135, 0.8338], ["N", "8f", 0.1856, 0.4962, 0.0356]]}}, "values": {"formation_energy_eV_per_atom": -0.261, "energy_above_hull_meV_per_atom": 150, "cohesive_energy_eV_per_atom": 4.73, "band_gap_eV": 3.34, "gap_is_direct": false, "least_direct_gap_eV": 3.36, "density_g_per_cm3": 1.4, "volume_Å3_per_atom": 8.66, "magnetic_order": "none", "covalent_groups_of_non_metals_per_formula_unit": {"C13H14N4O": 1, "H2O": 2}, "dimensions_of_bonding": 0, "is_polar": false, "nearest_neighbours_Å": {"H–O": 0.97, "H–N": 1.02, "C–H": 1.08, "C–O": 1.25, "C–N": 1.34, "C–C": 1.39}, "neighbours": {"C1": "1 O at 1.25 Å and 2 N at 1.35 Å", "C2": "2 H at 1.09 Å (107° apart), 1 N at 1.45 Å and 1 C at 1.51 Å (N–C–C 113°)", "C3 and C7": "1 H at 1.09 Å, 1 N at 1.34 Å and 1 C at 1.39 Å (N–C–C 122 to 124°)", "C4": "3 C (2 at 1.39 and 1 at 1.51 Å)", "C5 and C6": "1 H at 1.08 to 1.09 Å and 2 C at 1.39 Å (C–C–C 119°)", "H1": "1 N at 1.02 Å, facing 1 O at 1.79 Å (N–H···O 160°)", "H2": "1 O at 0.97 Å, facing 1 O at 1.80 Å (O–H···O 169°)", "H3, H4, H6, H7, H8 and H9": "1 C at 1.08 to 1.09 Å", "H5": "1 O at 0.99 Å, facing 1 N at 1.79 Å (O–H···N 178°)", "O1": "1 C at 1.25 Å", "O2": "2 H at 0.97 and 0.99 Å (107° apart)", "N1": "1 H at 1.02 Å and 2 C at 1.35 and 1.45 Å (C–N–C 123°)", "N2": "2 C at 1.34 Å (118° apart)"}, "lowest_mixture_of_other_formulas": [{"formula": "NH3·H2O", "space_group": "Pbca", "share_of_atoms": 0.553, "formation_energy_eV_per_atom": -0.675}, {"formula": "C", "share_of_atoms": 0.342}, {"formula": "NH3", "space_group": "P2_13", "share_of_atoms": 0.105, "formation_energy_eV_per_atom": -0.365, "structure_is_from": "the Materials Project"}], "energy_above_that_mixture_meV_per_atom": 150}, "measured": ["Measured at 298 K: a = 16.578 Å, b = 7.108 Å, c = 12.175 Å and β = 95.48° (Harrison, Acta Crystallographica E, 2001; COD 2200524). The relaxed volume is 7.9% smaller. In the measured cell, the relaxed fractional coordinates put every atom but H within 0.11 Å of its measured place, and every H within 0.31 Å. A measured place of H is often rough, above all where it was found with X-rays, which hardly see H and put it too near the atom that it is bonded to."], "notes_on_the_results": {"notes": ["DFT reaches this structure both by itself and after a learned potential has taken the relaxation's first steps. No distortion of lower symmetry was looked for, except any that an order of spins or orbitals brings, so the crystal may be unstable against one.", "Its volume ends 8% smaller than in the measured structure from which it began. The calculation leaves out thermal and zero-point expansion.", "The strongest bonds, judged by their lengths, form separate C₁₃H₁₄ON₄ and H₂O groups, and the shortest contact between those is H–O at 1.79 Å. Between atoms other than H it is O–O at 2.77 Å.", "No moments survive from a start with parallel spins.", "The band gap is indirect, from the zone-boundary point k = (1, 0, 0) to Γ. The least direct gap lies at Γ. Here k is in the reciprocal axes of the conventional cell."]}, "run_times": {"relaxation_and_ground_state": ["The learned potential PET-MAD, first guess at the structure, which DFT may not use (76 atoms): 41 s on 4 vCPUs (AMD EPYC).", "r²SCAN+rVV10 single point, 2 runs (76 atoms, 16 k-points, spin-polarised): 10 to 20 s each on 16 vCPUs.", "r²SCAN+rVV10 relaxation, 5 runs (76 atoms): from 14 s (12 k-points, 3 steps) to 90 s (16 k-points, 16 steps) on 16 vCPUs (Intel Xeon), summing to 3.2 min.", "r²SCAN+rVV10 single point with band energies, 2 runs (76 atoms, 16 k-points): 7 s (bands at 15 k-points) and 44 s (bands at 52 k-points) on 16 vCPUs.", "Together these used 76 vCPU-minutes."]}}